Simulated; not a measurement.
{"step": "a step that breaks Ge5–Ge6 and F194–H195 and forms Ge5–H195, Ge6–H195 and Ge134–F194, which the search gave in place of Ge–Ge + HF → Ge–F + H–Ge", "site": "one of the stack's own Ge–Ge bonds", "place": "1.1 Å into the Ge from interface 2, Ge(001) under nitrided GeO₂", "stack": "nitrided GeO₂ on Ge(001)", "model": "The clean cell has 193 atoms and is 11.4 × 11.4 Å in the plane. It repeats 17 Å of Ge and 11 Å of amorphous GeO₂, with no vacuum. In the plane the Ge has r²SCAN's lattice constant (a = 5.677 Å). The film is one small, fully bonded network of about 3.6 g/cm³, which stands in for the glass. It has five N atoms near interface 1 and three near interface 2, but its band edges and permittivity are taken as the pure oxide's. The channel's atoms with one, two and three bonds to O or N number 1, 7 and 0 at interface 1, and 4, 3 and 1 at interface 2. The cell is one of 48 networks that were annealed by switching bonds under a model of springs, with four H atoms on chosen sorts of site. The learned potential PET-MAD relaxed the lowest, and r²SCAN chose among eight for a low energy, a clean gap, a small field in the channel and a usual density. The cell was aged until 47 anneals and pushes with PET-MAD proposed nothing that r²SCAN put 0.01 eV lower. r²SCAN then relaxed its atoms and its period. A real interface has many local structures, and this is only one.", "method": "Plane-wave PAW DFT in our DFT code, with waves that fade out about a cutoff of 510 eV and end at 561, the one k-point (¼, ¼, ¼) and 0.01 eV of Gaussian smearing. A model of springs sketched routes for this step, with its possible partners and the sides from which they meet. PET-MAD and another learned potential followed those, and proposed 4 routes. The meta-GGA r²SCAN took a single point at each one's top, and relaxed the ends of each, with all atoms free in a fixed lattice. It ran a climbing-image nudged elastic band of five inner images on 3 of them, and the one with about the lowest top is given, with a preference for the named bonds and for low ends. The screened hybrid HSE06 then relaxed that route's ends and band again. The values in the double range-separated hybrid HISS are single points on HSE06's structures. The values in r²SCAN+rVV10 and the GGA RPBE are single points on r²SCAN's structures. The periodic images of each stage's fitted dipole are removed by this study's own model of layered dielectrics. Every functional's start, top and end were solved with a search for lower electronic states. This is one step at one site of one model, and another mechanism can be lower. The energies have no vibrations, tunnelling or temperature.", "known_errors": "Against 10 measured activation energies of H₂'s reaction with dangling bonds and of the H's loss, with zero-point terms, HSE06 was 0.35 eV off on average (16% of their size). That missed our marks, but beat predicting no change between like cases. The others' mean misses were: HISS 0.36 eV (17%), r²SCAN 0.39 eV (18%). At the Si and Ge of a channel, its barriers counted from H₂ in the gas were on average 0.33 eV too low (21%), and its energies to free an H atom 0.48 eV too high (18%). Some of the measured barriers count from H₂ dissolved in the oxide, which could move that first error by 0.1 eV (6%) either way. Those are all in Si, SiGe, SiC or SiO₂, and no other material's, passivant's or step's energy was checked. In 162 cases drawn at random, a wider search from another seed found a top over 0.1 eV lower in r²SCAN for 11, by up to 1.05 eV (65% of its barrier). In 124 cases, VASP's r²SCAN barrier on the same structures differed by 0.01 eV on average (0.9%).", "notes": ["The path was begun for the named step, so a more direct one between these ends can be much lower.", "In HSE06 and r²SCAN the step between the relaxed ends differs from its name, as Ge5–H195 also forms, Ge134–F194 also forms and Ge5–F194 is parted at both ends."], "conventions": "The reaction energy is the end's less the start's. Each is this route's own local minimum, with the reactants or the products side by side, and their lowest form can lie well under it. Atoms keep their numbers in the clean stack, but for added ones and the site's own H, which follow those, and z runs across the layers. Each near atom is given in one periodic image, so a bond may cross the cell's edge. An IAO charge is an atom's charge in our DFT code's intrinsic atomic orbitals.", "bonds_in_HSE06": {"broken": ["Ge5–Ge6", "F194–H195"], "formed": ["Ge5–H195", "Ge6–H195", "Ge134–F194"]}, "barrier_eV": {"HSE06": 1.9, "HISS": 2.05, "r²SCAN": 1.71, "r²SCAN+rVV10": 1.7, "RPBE": 1.66}, "reverse_barrier_eV": {"HSE06": 1.13, "HISS": 1.26, "r²SCAN": 1.15, "r²SCAN+rVV10": 1.14, "RPBE": 0.97}, "reaction_energy_eV": {"HSE06": 0.76, "HISS": 0.79, "r²SCAN": 0.56, "r²SCAN+rVV10": 0.55, "RPBE": 0.69}, "eV over the neutral site alone and HF in the gas": {"start": {"HSE06": 0.19, "HISS": 0.15, "r²SCAN": -0.03, "r²SCAN+rVV10": -0.2, "RPBE": 0.55}, "top": {"HSE06": 2.08, "HISS": 2.2, "r²SCAN": 1.68, "r²SCAN+rVV10": 1.5, "RPBE": 2.21}, "end": {"HSE06": 0.95, "HISS": 0.94, "r²SCAN": 0.53, "r²SCAN+rVV10": 0.36, "RPBE": 1.24}}, "agreement_of_the_functionals": {"spread_of_the_barrier": "0.39 eV, or 21% of HSE06's barrier", "all_give_the_reaction_energy_one_sign": true}, "paths": {"HSE06": {"distance_along_it_angstrom": [0.0, 0.99, 1.97, 2.82, 3.84, 4.81, 5.83], "uncorrected_energy_eV": [0.0, 0.05, 0.57, 0.8, 1.9, 1.07, 0.77], "lengths_angstrom": {"Ge5–Ge6": [2.48, 2.47, 2.49, 2.53, 2.9, 3.26, 3.33], "Ge5–F194": [3.54, 3.46, 3.31, 3.07, 2.79, 2.88, 3.22], "Ge5–H195": [3.38, 3.32, 2.76, 2.3, 1.77, 1.69, 1.68], "Ge6–H195": [2.55, 2.53, 2.4, 2.3, 1.76, 1.68, 1.75], "Ge134–F194": [2.91, 2.86, 2.74, 2.62, 2.54, 2.05, 1.83], "F194–H195": [0.98, 0.98, 0.93, 0.94, 1.43, 2.32, 2.91]}}, "r²SCAN": {"distance_along_it_angstrom": [0.0, 0.96, 1.93, 2.8, 3.82, 4.78, 5.58], "uncorrected_energy_eV": [0.0, 0.04, 0.48, 0.75, 1.71, 0.76, 0.56], "lengths_angstrom": {"Ge5–Ge6": [2.48, 2.47, 2.49, 2.53, 2.87, 3.27, 3.34], "Ge5–F194": [3.53, 3.49, 3.3, 3.11, 2.81, 3.03, 3.21], "Ge5–H195": [3.37, 3.36, 2.86, 2.35, 1.79, 1.68, 1.67], "Ge6–H195": [2.54, 2.53, 2.39, 2.3, 1.79, 1.7, 1.75], "Ge134–F194": [2.89, 2.86, 2.74, 2.6, 2.26, 1.88, 1.83], "F194–H195": [0.99, 0.99, 0.94, 0.95, 1.4, 2.38, 2.88]}}}, "hydrogen's_vibrations_in_r²SCAN": {"moving_atoms_with_all_others_held": ["H195"], "harmonic_modes_per_cm": {"start": [937, 1157, 2518], "top": ["957i", 1078, 1300], "end": [637, 886, 1668]}, "zero_point_energy_to_add_eV": {"barrier": {"H": -0.139, "D": -0.098}, "reverse_barrier": {"H": -0.05, "D": -0.036}, "reaction_energy": {"H": -0.088, "D": -0.062}}}, "rates": {"about": "Estimates as (kT/h) exp(−barrier/kT), with any zero-point term above, and with no entropy or tunnelling. They are for atoms that already lie as at that end, so the supply of a reactant isn't in them. A barrier under 0.15 eV has none, nor has a path with no top between its ends, or an end that is held or that lies over a dip. The isotope ratio is from the harmonic partition functions of the modes above. An error of 0.1 eV is a factor of 18 at 125 °C, and of 6 at 400 °C.", "forward at 125 °C": {"log10_per_second": {"HSE06": -9.4, "HISS": -11.3, "r²SCAN": -7.0, "r²SCAN+rVV10": -6.8, "RPBE": -6.3}, "spread_in_decades": 5.0, "rate_over_that_with_D_for_every_moving_H": 3.4}, "forward at 400 °C": {"log10_per_second": {"HSE06": 0.0, "HISS": -1.2, "r²SCAN": 1.4, "r²SCAN+rVV10": 1.5, "RPBE": 1.8}, "spread_in_decades": 3.0, "rate_over_that_with_D_for_every_moving_H": 2.1}, "reverse at 125 °C": {"log10_per_second": {"HSE06": -0.8, "HISS": -2.4, "r²SCAN": -1.0, "r²SCAN+rVV10": -0.9, "RPBE": 1.3}, "spread_in_decades": 3.7, "rate_over_that_with_D_for_every_moving_H": 1.7}, "reverse at 400 °C": {"log10_per_second": {"HSE06": 5.1, "HISS": 4.1, "r²SCAN": 4.9, "r²SCAN+rVV10": 5.0, "RPBE": 6.3}, "spread_in_decades": 2.2, "rate_over_that_with_D_for_every_moving_H": 1.5}}, "electrons_in_HSE06": {"gap of Ge, eV": 0.67, "start": {"iao_charges": {"F194": -0.52, "H195": 0.43, "Ge5": 0.38, "Ge6": 0.42}}, "top": {"iao_charges": {"F194": -0.62, "H195": 0.13, "Ge5": 0.5, "Ge6": 0.58}}, "end": {"iao_charges": {"F194": -0.59, "H195": -0.15, "Ge5": 0.62, "Ge6": 0.72}}}, "ends_in_HSE06": {"start": [{"atom": "F194", "bonds_angstrom": {"H195": 0.982}}, {"atom": "H195", "bonds_angstrom": {"F194": 0.982}}, {"atom": "Ge5", "bonds_angstrom": {"N106": 1.849, "Ge13": 2.417, "Ge14": 2.44, "Ge6": 2.476}, "bond_angles_degrees": [96.7, 101.7, 107.8, 109.4, 114.7, 123.9]}, {"atom": "Ge6", "bonds_angstrom": {"O174": 1.869, "Ge9": 2.45, "Ge16": 2.468, "Ge5": 2.476}, "bond_angles_degrees": [93.9, 104.5, 109.5, 110.0, 111.3, 125.2]}], "end": [{"atom": "F194", "bonds_angstrom": {"Ge134": 1.828}}, {"atom": "H195", "bonds_angstrom": {"Ge5": 1.683, "Ge6": 1.747}, "bond_angles_degrees": [152.3]}, {"atom": "Ge5", "bonds_angstrom": {"H195": 1.683, "N106": 1.808, "Ge13": 2.412, "Ge14": 2.428}, "bond_angles_degrees": [88.6, 93.3, 99.5, 111.6, 119.3, 127.8]}, {"atom": "Ge6", "bonds_angstrom": {"O174": 1.728, "H195": 1.747, "Ge16": 2.423, "Ge9": 2.441}, "bond_angles_degrees": [88.9, 89.6, 95.6, 111.9, 119.5, 128.4]}]}, "near_atoms_in_HSE06_angstrom": {"start": {"H195": [1.07, 0.07, -1.7], "F194": [1.21, -0.9, -1.69], "Ge6": [0.23, 1.5, 0.24], "Ge5": [-1.59, -0.18, 0.35], "O174": [0.41, 1.35, -1.61], "N106": [-2.01, -0.16, -1.45], "Ge14": [-0.48, -2.04, 1.48], "Ge134": [-0.99, 0.78, -2.59], "Ge9": [2.22, 0.62, 1.36], "Ge22": [0.85, -0.66, 2.98], "Ge8": [1.4, -2.92, 0.19], "Ge1": [3.27, -1.2, 0.03], "H99": [0.82, -3.35, -1.14], "O160": [-0.53, -0.35, -3.87], "Ge16": [-0.67, 3.46, 1.43], "Ge13": [-3.47, 0.75, 1.56], "Ge119": [-3.38, -1.14, -2.09], "N107": [-1.76, 2.28, -3.18], "O166": [-3.79, -2.05, -0.67], "Ge21": [-2.07, 2.18, 2.99], "N105": [3.98, -0.86, -1.69], "O149": [2.16, 4.2, -0.61], "O185": [2.22, -2.47, -3.82], "O188": [-0.27, -3.4, -3.72], "Ge111": [3.72, -2.03, -3.08]}, "top, those over 0.1 Å from the start": {"H195": [0.0, 0.0, 0.0], "F194": [0.68, -0.73, -1.02], "Ge6": [0.39, 1.7, 0.23], "Ge5": [-1.7, -0.3, 0.36], "O174": [0.24, 1.81, -1.54], "N106": [-2.05, -0.04, -1.42], "Ge134": [-0.79, 0.71, -2.51], "Ge8": [1.34, -2.87, 0.11], "O160": [-0.3, -0.5, -3.7], "Ge16": [-0.73, 3.46, 1.51], "N107": [-1.55, 2.08, -3.4], "N105": [3.88, -0.81, -1.73], "O185": [2.13, -2.45, -3.71], "O188": [-0.28, -3.52, -3.63]}, "end, those over 0.1 Å from the start": {"H195": [-0.64, 0.76, 0.73], "F194": [0.76, -0.35, -1.56], "Ge6": [0.52, 1.99, 0.27], "Ge5": [-1.82, -0.38, 0.36], "O174": [0.08, 2.02, -1.4], "Ge134": [-0.57, 0.56, -2.43], "Ge8": [1.35, -2.84, 0.1], "H99": [0.72, -3.17, -1.23], "O160": [-0.41, -0.56, -3.84], "Ge16": [-0.74, 3.6, 1.57], "Ge119": [-3.32, -1.06, -2.13], "N107": [-1.33, 1.92, -3.4], "O166": [-3.72, -1.94, -0.64], "O185": [2.12, -2.45, -3.68], "O188": [-0.3, -3.57, -3.65]}}, "other_routes_in_r²SCAN": ["Its top lies 0.13 eV over the given one's, and in it Ge6–H195 also forms, Ge7–F194 also forms and Ge6–F194 doesn't change as named.", "Its top lies 0.13 eV over the given one's, and in it Ge6–H195 also forms."], "run_times": ["r²SCAN relaxation in our DFT code (193 atoms): 110 s on 16 vCPUs (AMD EPYC).", "r²SCAN single point with a search for lower states in our DFT code (193 atoms): 179 s on 16 vCPUs (AMD EPYC).", "sketches of the reaction's routes from a model of springs: 6 s on 2 vCPUs (AMD EPYC).", "searches for saddles and their ends with a learned potential, and not DFT (195 atoms): 13 s on one shared H100.", "r²SCAN single point in our DFT code, 4 runs (195 atoms): 69 to 102 s each on 16 vCPUs (AMD EPYC, Intel Xeon).", "r²SCAN relaxation of a reaction's end in our DFT code, 4 runs (195 atoms): 183 to 817 s each on 16 vCPUs (AMD EPYC, Intel Xeon).", "search of the reaction's routes with the learned potential PET-MAD (195 atoms): 612 s on 16 vCPUs (AMD EPYC).", "r²SCAN relaxation of a reaction's end in our DFT code, 4 runs (195 atoms): 13 to 17 s each on one H100.", "r²SCAN elastic band in our DFT code, 3 runs (195 atoms): 756 to 1,859 s each on 32 vCPUs (AMD EPYC, AMD EPYC 9755, Intel Xeon).", "r²SCAN single point with a search for lower states in our DFT code, 3 runs (195 atoms): 13 s each on one H100.", "HSE06 relaxation in our DFT code (193 atoms): 240 s on 32 vCPUs (AMD EPYC).", "HSE06 single point with a search for lower states in our DFT code, 4 runs (193 to 195 atoms): 43 to 62 s each on one H100.", "HSE06 relaxation of a reaction's end in our DFT code, 2 runs (195 atoms): 20 to 25 s each on one H100.", "HSE06 elastic band in our DFT code (195 atoms): 124 s on one H100.", "HISS single point with a search for lower states in our DFT code, 4 runs (193 to 195 atoms): 66 to 74 s each on one H100.", "RPBE single point with a search for lower states in our DFT code, 3 runs (195 atoms): 12 s each on one H100.", "RPBE single point with a search for lower states in our DFT code (193 atoms): 207 s on 16 vCPUs (AMD EPYC).", "r²SCAN+rVV10 single point with a search for lower states in our DFT code, 3 runs (195 atoms): 13 s each on one H100.", "r²SCAN+rVV10 single point with a search for lower states in our DFT code (193 atoms): 279 s on 16 vCPUs (AMD EPYC).", "r²SCAN displacements of hydrogen in our DFT code, 3 runs (195 atoms): 283 to 398 s each on 16 vCPUs (Intel Xeon)."]}